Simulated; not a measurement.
{"formula": "Ca3Si2O7", "space_group": "P2_1/c", "property": "core-level shift in X-ray photoemission", "of": {"line": "O 1s", "reference": "IrO₂, in space group 136"}, "method": {"name": "r²SCAN without spin–orbit coupling, with a core electron taken out of one atom in a supercell of 96 atoms, and the valence electrons relaxed (ΔSCF). Our own script subtracts the reference crystal's result", "program": "VASP 6.6.1, with our DFT code and pydefect 0.10.1 for a charged supercell's images", "known_error": "In our tests on 16 lines of oxides with a gap, 11 shifts were 0.4 to 1.5 eV above the measured ones, by 1.1 on average, and the others, which were Ti's and those of the narrow-gap Bi₂O₂Se, were up to 0.8 below them."}, "notes": ["The hole leaves the supercell charged. The screening part includes a correction of +0.68 eV for its periodic images, with the electrons' permittivity of 2.8 that our DFT code gives in r²SCAN.", "Counted from the valence band's top, as the known error's measurements of such crystals are too, a shift tells as much of that top as of the atom's charge. Counted from the Fermi level, as most spectra are, the line would lie higher by up to that top's real distance from the conduction band. The top is r²SCAN's, whose error differs between kinds of state, so a small shift between two crystals with unlike tops may be the functional's.", "The sites of O are numbered as the structure lists them, and a value without a site is the mean over its atoms.", "A positive shift is a higher binding energy than the reference's. The initial-state part is from the level's depth in the ground state, and the screening part is positive where the hole is screened less well than in the reference. Satellites, vibrations and surfaces are left out.", "The level's depth is from the crystal's own cell, and the screening part from two runs of the supercell with the same settings, with the hole and without. There the hole's atom is a species of its own, and the others may have softer PAW files.", "The reference was calculated at its measured structure.", "The remaining notes are on the crystal's structure and ground state.", "The gap in r²SCAN is typically 20 to 30% too narrow, by our tests."], "structure": {"cell": {"a": 7.858, "b": 8.89, "c": 10.559, "beta": 119.5}, "sites": [["Ca", "4e", 0.2094, 0.0751, 0.1684], ["Ca", "4e", 0.2849, 0.093, 0.8412], ["Ca", "4e", 0.2896, 0.5587, 0.0089], ["Si", "4e", 0.016, 0.2155, 0.4102], ["Si", "4e", 0.4325, 0.734, 0.296], ["O", "4e", 0.0266, 0.1036, 0.9015], ["O", "4e", 0.0671, 0.1629, 0.5729], ["O", "4e", 0.1567, 0.1415, 0.3568], ["O", "4e", 0.21, 0.6543, 0.2029], ["O", "4e", 0.4214, 0.602, 0.8571], ["O", "4e", 0.451, 0.1021, 0.089], ["O", "4e", 0.4924, 0.2392, 0.3217]], "relaxed_in": "r²SCAN", "starting_structure": "a measured one from the Crystallography Open Database"}, "values": {"binding_energy_from_the_valence_band_top_eV": 528.64, "binding_energy_shift_eV": -1.36, "initial_state_part_eV": -3.99, "screening_part_eV": 2.64, "binding_energy_from_the_valence_band_top_by_site_eV": {"O1": 528.39, "O2": 528.36, "O3": 528.33, "O4": 530.01, "O5": 528.73, "O6": 528.31, "O7": 528.37}, "binding_energy_shift_by_site_eV": {"O1": -1.61, "O2": -1.64, "O3": -1.67, "O4": 0.01, "O5": -1.27, "O6": -1.69, "O7": -1.63}, "initial_state_part_by_site_eV": {"O1": -4.24, "O2": -4.08, "O3": -4.32, "O4": -2.86, "O5": -3.88, "O6": -4.33, "O7": -4.25}, "screening_part_by_site_eV": {"O1": 2.63, "O2": 2.44, "O3": 2.65, "O4": 2.87, "O5": 2.61, "O6": 2.64, "O7": 2.62}, "counted_from": "the valence band's top", "reference_counted_from": "the Fermi level"}, "ground_state": {"method": "r²SCAN", "program": "our DFT code", "energy_above_hull_meV_per_atom": 5, "magnetic_order": "none"}, "run_times": {"this_property": ["Our DFT code, r²SCAN DFPT permittivity and Born charges with their ground state (48 atoms, 16 k-points, further k-points of its own for the field's response): 93 s on 16 vCPUs (AMD EPYC).", "pydefect, image-charge correction: 1 s on 4 vCPUs (Intel Xeon).", "Its runs, timed or not, include those on its reference."]}}